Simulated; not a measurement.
{"formula": "Th3Sb2N2", "space_group": "C2/m", "property": "orbital make-up of the electronic states", "method": {"name": "r²SCAN, with Löwdin's projections of the states", "program": "our DFT code", "known_error": "In our tests on 61 crystals, our DFT code and VASP agreed within 0.05 eV on a centre and 1 point on a share nine times in ten, but another choice of orbitals often changes a share by 10 to 60% of itself, and typically moves a centre by 0.1 eV, or by 0.3 for an early metal's d and 0.7 for a metal's p."}, "notes": ["Our DFT code projects the states on free atoms' orbitals, made orthogonal by Löwdin's method, and our own script averages over energy, so counts and shares are approximate.", "A shell's centre is the mean energy of the middle 80% of its filled states, over all its element's atoms, and its marks are the means around their 10% and 90% points. Its count includes its share of the bonds, so a formally empty shell has one too.", "What a shell has below the lowest energy that is counted, as in the 2s bands of N, O and F, is left out, so its count can be short.", "Energies are from the valence-band top, and states are counted down to −12 eV, or −17 for Sb 5s. A shell may have gaps between its marks, so its centre is a mean and needn't be a level. Weight in a distant band can pull a mark far out, and the centre too.", "The shares of the highest filled and the lowest empty state are means over any states that are degenerate with them. Those within 0.3 eV can differ, since a flatter band nearby can outweigh that state.", "In reality the 5f states of Th are much changed by spin–orbit coupling and by correlation, which are left out, so their figures are only a rough guide.", "The rest of the states lies in shells that aren't named, such as most elements' outer s, or in no orbital, as between the atoms. Most metals' empty p shells aren't projected on, so their neighbours' counts and shares take in part of that weight.", "The d shell of Th is wide enough to take in part of the neighbours' states, so its weight in the filled states can be too high.", "The f shell of Th is empty in the free atom, so its count is mixed in from other states, and its weight in the filled states depends much on the projection.", "r²SCAN puts the empty f levels of Th too low, so their share of the lowest empty states can be too high.", "These states are calculated without spin–orbit coupling, which would split Sb 5p, Th 5f and Th 6d."], "caution": "The crystal's structure or ground state is in some doubt; see the notes after the results.", "values": {"filled_shells": {"Th 6d": {"electrons_per_atom": 2.0, "centre_eV": -3.1, "lower_mark_eV": -6.4, "upper_mark_eV": -1.2}, "Th 5f": {"electrons_per_atom": 0.6, "centre_eV": -2.18, "lower_mark_eV": -4.0, "upper_mark_eV": -0.7}, "Sb 5s": {"electrons_per_atom": 1.5, "centre_eV": -8.84, "lower_mark_eV": -9.4, "upper_mark_eV": -7.0}, "Sb 5p": {"electrons_per_atom": 3.7, "centre_eV": -1.97, "lower_mark_eV": -3.7, "upper_mark_eV": -0.7}, "N 2p": {"electrons_per_atom": 3.8, "centre_eV": -3.36, "lower_mark_eV": -4.4, "upper_mark_eV": -1.9}}, "shares_within_0.3_eV_of_the_valence_band_top_percent": {"Sb 5p": 60, "Th 5f": 22, "Th 6d": 11, "N 2p": 3, "Sb 5s": 1, "the rest": 4}, "shares_within_0.3_eV_of_the_conduction_band_bottom_percent": {"Th 6d": 63, "Th 5f": 17, "Sb 5p": 13, "N 2p": 2, "the rest": 5}, "shares_of_the_highest_filled_state_percent": {"Sb 5p": 65, "Th 5f": 26, "Th 6d": 7, "N 2p": 1, "the rest": 1}, "shares_of_the_lowest_empty_state_percent": {"Th 6d": 70, "Th 5f": 13, "Sb 5p": 11, "N 2p": 2, "the rest": 4}}, "structure": {"cell": {"a": 12.847, "b": 4.172, "c": 7.723, "beta": 122.76}, "sites": [["Th", "2a", 0, 0, 0], ["Th", "4i", 0.1944, 0, 0.7661], ["Sb", "4i", 0.4304, 0, 0.6476], ["N", "4i", 0.2042, 0, 0.0778]], "relaxed_in": "r²SCAN", "starting_structure": "a calculated one from the Alexandria database"}, "ground_state": {"method": "r²SCAN", "program": "our DFT code", "energy_above_hull_meV_per_atom": 0, "magnetic_order": "none"}, "notes_on_the_results": {"notes": ["The remaining notes are on the crystal's structure and ground state.", "In r²SCAN, a gap as narrow as this crystal's is often half the real one, or less."]}, "run_times": {"this_property": ["Our DFT code, r²SCAN single point with density of states (7 atoms, 8×8×8 k-mesh, 15×15×15 k-mesh for the density of states): 30 s on 16 vCPUs (AMD EPYC)."]}}